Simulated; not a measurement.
{"material": "GaN with As on 4.17% of the anion sites, stress-free", "series": ["Wurtzites with 2 As on anion sites, in a cell of 48 formula units, stress-free: the host changes", "GaN with n As on anion sites, in a cell of 48 formula units, stress-free: the number n changes"], "method": "Plane-wave PAW DFT in our DFT code, with static nuclei, in a neutral periodic cell of 48 formula units, Ga48N46As2. Structures were searched with the learned potential PET-MAD, which also proposed the steps, and relaxed on r²SCAN+rVV10's forces at the k-point (¼, ¼, ¼). Values in r²SCAN, PBEsol and LDA are each relaxed again in that functional, on its own lattice, and HSE06's are single points on the r²SCAN+rVV10 structures. Energies, gaps and charges are taken on four k-points that include Γ, after a search for lower electronic states, which also tries spin in the main method, and in the others if the gap is narrow. A gap is between the last filled and the first empty level there, a defect's included. The smooth cutoff is centred at 570 eV, or 510 eV in HSE06. The cell's size and c/a are free, and it keeps its hexagonal or cubic shape. Coordinations are Hoppe's effective ones, with their weighted bond lengths. PET-MAD tried each compensating vacancy or guest anion on each site in turn, separately in each stress-free phase. The layered structure is the wurtzite's own cell, relaxed with each column's mean buckling held at zero, so it needn't be a minimum. Two cells' levels are lined up by the mean electrostatic potential at their N atoms. There is no vibrational, surface or interface energy.", "known_errors": ["The checks against measurements give mean differences, for r²SCAN+rVV10 unless another method is named. Our marks were set beforehand. A value's is in brackets, and changes between compositions or stresses have to be within 50% of their size, with 80% going the right way.", "The lattice constant a, against AlScN and GaScN films: 0.8% off on 13 values (mark 1%); the changes are 31% off; 9 of 9 go the right way. This met our marks.", "The ratio c/a, against AlScN, AlBN, GaScN and ZnMgO films: 0.9% off on 20 values (mark 1.5%); the changes are 33% off; 12 of 12 go the right way. This met our marks.", "The HSE06 gap, against AlScN, AlBN, AlYN and ZnMgO films: 12% off on 13 values (mark 10%); the changes are 39% off; 7 of 8 go the right way. This missed our marks.", "The dopant's share past which rock salt is lower than wurtzite, against where it first appears in films: 33% off on 4 values (mark 25%). This missed our marks. It's 49% against 35 to 40% in AlScN, 37% against 58% in ZnMgO, and 19% against 30% in AlCrN.", "Other dopants weren't checked, nor the effects of vacancies or strain.", "VASP's r²SCAN+rVV10 differs by 1% on 7 energies (of 339 meV per formula unit on average).", "In undoped crystals, on 33 energies (of 350 meV per formula unit on average), the differences from the RPA are 3% for r²SCAN+rVV10, 5% for r²SCAN, 9% for PBEsol, 6% for LDA and 4% for HSE06.", "A doped cell's stress-free phases are searched twice, the second time harder. So a lower form may remain.", "Another quasi-random arrangement of the dopants changed 36 energies between phases by 5% on average, and 27 meV per formula unit at most."], "energy_over_the_wurtzite_phase_meV_per_formula_unit": {"layered hexagonal (held flat)": {"r²SCAN+rVV10": 515.8, "r²SCAN": 518.1, "PBEsol": 491.0, "LDA": 510.6, "HSE06": 514.6, "methods_agree_on_the_sign": "yes"}, "zinc blende": {"r²SCAN+rVV10": 14.2, "r²SCAN": 14.4, "PBEsol": 13.7, "LDA": 12.5, "HSE06": 19.7, "methods_agree_on_the_sign": "yes"}}, "lowest_of_these": {"r²SCAN+rVV10": "wurtzite", "r²SCAN": "wurtzite", "PBEsol": "wurtzite", "LDA": "wurtzite", "HSE06": "wurtzite"}, "changes": {"from": "GaN, stress-free", "the layered hexagonal (held flat) phase's energy over the wurtzite phase's, in meV per formula unit": {"r²SCAN+rVV10": 25.6, "r²SCAN": 22.7, "PBEsol": 22.9, "LDA": 23.6, "HSE06": 24.9, "methods_agree_on_the_sign": "yes"}, "the zinc blende phase's energy over the wurtzite phase's, in meV per formula unit": {"r²SCAN+rVV10": 0.5, "r²SCAN": 0.4, "PBEsol": 2.1, "LDA": 1.7, "HSE06": 0.8, "methods_agree_on_the_sign": "too close to tell"}, "the wurtzite phase's gap, in eV": {"r²SCAN+rVV10": -0.57, "r²SCAN": -0.57, "PBEsol": -0.57, "LDA": -0.6, "HSE06": -0.68, "methods_agree_on_the_sign": "yes"}, "the wurtzite phase's last filled and first empty levels, in eV": {"HSE06": [0.61, -0.08]}}, "phases": {"wurtzite": {"search": "PET-MAD relaxed 171 starts, of which 171 kept this phase, and r²SCAN+rVV10 refined 11.", "r²SCAN+rVV10": {"a_A": 3.21, "c_A": 5.227, "c_over_a": 1.628, "mean_u": 0.3768, "least_and_most_buckling_of_a_column_A": [0.3, 0.7], "volume_per_cation_site_A3": 23.32, "by_element": {"Ga": {"coordination": 3.9, "bond_A": 1.956, "bader_charge_e": 1.63}, "N": {"coordination": 4.0, "bond_A": 1.952, "bader_charge_e": -1.66}, "As": {"coordination": 4.1, "bond_A": 2.298, "bader_charge_e": -1.06}}}, "r²SCAN": {"a_A": 3.217, "c_A": 5.238}, "PBEsol": {"a_A": 3.215, "c_A": 5.237}, "LDA": {"a_A": 3.185, "c_A": 5.191}, "gap_eV": {"r²SCAN+rVV10": 1.8, "r²SCAN": 1.79, "PBEsol": 1.32, "LDA": 1.53, "HSE06": 2.58}, "lowest_sites_found": [{"what": "As", "bonded_sites": ["Ga", "Ga", "Ga", "Ga"]}, {"what": "As", "bonded_sites": ["Ga", "Ga", "Ga", "Ga"]}]}, "layered hexagonal (held flat)": {"r²SCAN+rVV10": {"a_A": 3.323, "c_A": 4.852, "c_over_a": 1.46, "mean_u": 0.5, "least_and_most_buckling_of_a_column_A": [0.0, 0.0], "volume_per_cation_site_A3": 23.19, "by_element": {"Ga": {"coordination": 3.2, "bond_A": 1.924, "bader_charge_e": 1.66}, "N": {"coordination": 3.2, "bond_A": 1.92, "bader_charge_e": -1.69}, "As": {"coordination": 4.8, "bond_A": 2.303, "bader_charge_e": -1.04}}}, "r²SCAN": {"a_A": 3.322, "c_A": 4.91}, "PBEsol": {"a_A": 3.33, "c_A": 4.862}, "LDA": {"a_A": 3.301, "c_A": 4.808}, "gap_eV": {"r²SCAN+rVV10": 1.58, "r²SCAN": 1.55, "PBEsol": 1.1, "LDA": 1.31, "HSE06": 2.24}, "last_filled_and_first_empty_levels'_shifts_from_the_wurtzite_phase_eV": {"HSE06": [0.24, -0.1]}}, "rock salt": {"search": "PET-MAD relaxed 399 starts, of which 144 kept this phase, and r²SCAN+rVV10 refined 8.", "not_found": "In r²SCAN+rVV10 it distorted past our own limit of 0.40 Å rms. It ended 0.65 Å rms from that lattice's sites. That end lies at +866.1 meV per formula unit from the wurtzite phase."}, "zinc blende": {"search": "PET-MAD relaxed 171 starts, of which 171 kept this phase, and r²SCAN+rVV10 refined 8.", "r²SCAN+rVV10": {"a_A": 4.536, "volume_per_cation_site_A3": 23.33, "by_element": {"Ga": {"coordination": 3.9, "bond_A": 1.958, "bader_charge_e": 1.62}, "N": {"coordination": 4.0, "bond_A": 1.953, "bader_charge_e": -1.64}, "As": {"coordination": 4.0, "bond_A": 2.263, "bader_charge_e": -0.98}}}, "r²SCAN": {"a_A": 4.546}, "PBEsol": {"a_A": 4.545}, "LDA": {"a_A": 4.503}, "gap_eV": {"r²SCAN+rVV10": 1.69, "r²SCAN": 1.69, "PBEsol": 1.24, "LDA": 1.44, "HSE06": 2.47}, "last_filled_and_first_empty_levels'_shifts_from_the_wurtzite_phase_eV": {"HSE06": [-0.2, -0.31]}, "lowest_sites_found": [{"what": "As", "bonded_sites": ["Ga", "Ga", "Ga", "Ga"]}, {"what": "As", "bonded_sites": ["Ga", "Ga", "Ga", "Ga"]}]}}, "r²SCAN+rVV10_structure_of_the_wurtzite_phase": {"cell_A": [[9.63, 0.0, 0.0], [0.0, 11.12, 0.0], [0.0, 0.0, 10.453]], "fractional_positions": {"Ga": "0.0015 0.0001 0.0017; 0.1667 0.2486 0.0017; 0.9993 0.1668 0.2514; 0.1667 0.4128 0.2515; 0.0015 0.0001 0.5017; 0.1667 0.2486 0.5017; 0.9993 0.1668 0.7514; 0.1667 0.4128 0.7515; 0.0020 0.4994 0.0015; 0.1667 0.7501 0.0014; 0.0050 0.6620 0.2518; 0.1666 0.9166 0.2522; 0.0020 0.4994 0.5015; 0.1667 0.7501 0.5014; 0.0050 0.6620 0.7518; 0.1666 0.9165 0.7522; 0.3319 0.0000 0.0017; 0.4983 0.2534 0.0016; 0.3340 0.1667 0.2515; 0.4967 0.4232 0.2516; 0.3319 0.0000 0.5017; 0.4983 0.2534 0.5016; 0.3340 0.1667 0.7515; 0.4967 0.4232 0.7516; 0.3314 0.4995 0.0016; 0.4982 0.7470 0.0015; 0.3283 0.6622 0.2519; 0.4745 0.9021 0.2528; 0.3314 0.4995 0.5016; 0.4982 0.7470 0.5015; 0.3283 0.6622 0.7519; 0.4745 0.9021 0.7528; 0.6667 0.0003 0.9596; 0.8351 0.2534 0.0016; 0.6666 0.1959 0.2528; 0.8365 0.4231 0.2516; 0.6667 0.0003 0.4596; 0.8351 0.2534 0.5016; 0.6666 0.1959 0.7528; 0.8365 0.4231 0.7516; 0.6667 0.5010 0.0014; 0.8352 0.7470 0.0015; 0.6666 0.6669 0.2515; 0.8589 0.9020 0.2527; 0.6667 0.5010 0.5014; 0.8352 0.7470 0.5015; 0.6666 0.6669 0.7515; 0.8589 0.9020 0.7527", "N": "0.0074 0.0010 0.1882; 0.1667 0.2479 0.1896; 0.9991 0.1665 0.4397; 0.1666 0.4144 0.4394; 0.0074 0.0010 0.6882; 0.1667 0.2479 0.6896; 0.9991 0.1664 0.9397; 0.1666 0.4144 0.9394; 0.0045 0.4989 0.1890; 0.1667 0.7505 0.1896; 0.0022 0.6649 0.4393; 0.1666 0.9161 0.4393; 0.0045 0.4989 0.6890; 0.1667 0.7505 0.6896; 0.0022 0.6649 0.9393; 0.1666 0.9161 0.9393; 0.3259 0.0009 0.1882; 0.4934 0.2597 0.1885; 0.3342 0.1664 0.4397; 0.4990 0.4198 0.4393; 0.3259 0.0009 0.6882; 0.4934 0.2597 0.6885; 0.3341 0.1664 0.9397; 0.4990 0.4198 0.9393; 0.3288 0.4991 0.1890; 0.4945 0.7401 0.1885; 0.3311 0.6650 0.4393; 0.4908 0.9111 0.4363; 0.3288 0.4991 0.6890; 0.4945 0.7401 0.6885; 0.3311 0.6650 0.9393; 0.4908 0.9111 0.9363; 0.8398 0.2597 0.1885; 0.6666 0.1775 0.4363; 0.8342 0.4197 0.4393; 0.8398 0.2597 0.6885; 0.6666 0.1775 0.9363; 0.8342 0.4198 0.9393; 0.6667 0.5010 0.1897; 0.8390 0.7400 0.1885; 0.6666 0.6674 0.4395; 0.8425 0.9110 0.4362; 0.6667 0.5010 0.6897; 0.8390 0.7400 0.6885; 0.6666 0.6674 0.9395; 0.8425 0.9110 0.9362", "As": "0.6667 0.0013 0.1812; 0.6667 0.0013 0.6812"}}, "run_times": ["one phase's search with PET-MAD, and its r²SCAN+rVV10 relaxations in our DFT code, 6 runs (96 atoms): 409 to 6,333 s each on 8 vCPUs (AMD EPYC 9755, Intel Xeon).", "one route's r²SCAN+rVV10 relaxations and elastic bands in our DFT code, with starts and steps from PET-MAD (96 atoms): 1,062 s on 8 vCPUs (Intel Xeon 6975P-C).", "r²SCAN+rVV10 single points in our DFT code, with a search for lower electronic states and Bader charges (96 atoms): 765 s on 8 vCPUs (AMD EPYC 9755).", "the phases, bands and saddle relaxed again in r²SCAN, in our DFT code, with steps from PET-MAD (96 atoms): 968 s on 8 vCPUs (AMD EPYC 9755).", "r²SCAN single points in our DFT code, with a search for lower electronic states (96 atoms): 156 s on 8 vCPUs (AMD EPYC 9755).", "the phases, bands and saddle relaxed again in PBEsol, in our DFT code, with steps from PET-MAD (96 atoms): 423 s on 8 vCPUs (AMD EPYC 9755).", "PBEsol single points in our DFT code, with a search for lower electronic states (96 atoms): 101 s on 8 vCPUs (AMD EPYC 9755).", "the phases, bands and saddle relaxed again in LDA, in our DFT code, with steps from PET-MAD (96 atoms): 455 s on 8 vCPUs (AMD EPYC 9755).", "LDA single points in our DFT code, with a search for lower electronic states (96 atoms): 97 s on 8 vCPUs (AMD EPYC 9755).", "HSE06 single points in our DFT code, with a search for lower electronic states (96 atoms): 38 s on one H100."]}